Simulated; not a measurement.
{"formula": "Rb2GeF6", "space_group": "P-3m1", "property": "refractive index and optical absorption", "method": {"name": "r²SCAN by independent particles, moved to HSE06's gap, without excitons, local fields, phonons or spin–orbit coupling", "program": "dft", "known_error": "In our tests on 54 crystals with direct gaps over 1.2 eV, it missed the refractive index measured below the gap by 3% on average, while Abbe numbers were about a quarter too high, and absorption near the edge was often only half the measured."}, "notes": ["The onsets rest on HSE06's gap, which is too narrow in such halides, and leave out excitons, which lower a real edge and so take back part of that error. In our tests on five, that gap lay from 1.5 eV under the measured edge of absorption to 0.3 above it.", "The remaining notes are on the crystal's structure and ground state.", "The gap of a halide in r²SCAN is typically 25 to 35% too narrow, by our tests."], "values": {"refractive_index_at_long_wavelengths": 1.44, "electronic_permittivity": 2.07, "refractive_index_at_589_nm": 1.45, "refractive_index_at_589_nm_by_polarisation": {"across c": 1.45, "along c": 1.44}, "birefringence_at_long_wavelengths": 0.01, "birefringence_at_589_nm": 0.01, "abbe_number": 110, "onset_of_direct_absorption_at_1_per_μm_eV": 9.02, "onset_above_band_gap_eV": 0.33, "onset_of_direct_absorption_at_10_per_μm_eV": 9.48, "direct_absorption_at_589_nm_per_μm": 0, "efficiency_of_an_ideal_solar_cell_0.5_μm_thick_by_direct_absorption_percent": 0.0}, "measured": ["Measured on Rb2GeF6 (phase not stated): refractive index 1.3961 (at 589 nm, middle principal value).", "Measured on Rb2GeF6 (phase not stated): refractive index 1.3898 (at 589 nm, least principal value)."], "structure": {"cell": {"a": 5.828, "c": 4.771}, "sites": [["Rb", "2d", "1/3", "2/3", 0.3018], ["Ge", "1a", 0, 0, 0], ["F", "6i", 0.1481, 0.8519, 0.7868]], "relaxed_in": "r²SCAN", "starting_structure": "a measured one from the Crystallography Open Database"}, "ground_state": {"method": "r²SCAN", "program": "dft", "energy_above_hull_meV_per_atom": 0, "magnetic_order": "none"}, "notes_on_the_results": {"notes": ["Every transition is moved up by 1.44 eV, which makes the least direct gap 8.70 eV, as in HSE06. That is also its band gap, to within 0.02 eV.", "The transition across r²SCAN's least direct gap, at Γ, is forbidden or nearly so: its Kane energy 2|p|²/m is under 0.01 eV. The first transition at that point whose mean Kane energy is 1 eV or more lies 0.29 eV higher.", "Direct absorption that is under 1 per μm, but can still matter in a thick piece, begins at the least direct gap of 8.70 eV.", "Some polarisation reaches 1 per μm at 8.99 eV, and at 9.22 eV all of them do, a spread of 0.23 eV. By axis, it is first reached at 9.22 eV across c and 8.99 eV along c.", "Up to 16 eV, the mean ε₂, smoothed, has peaks of 1.1 at 10.6 eV and 2.5 at 13.3 eV."]}, "run_times": {"this_property": ["HSE06 single point with band energies (9 atoms, 48 k-points, bands at 2 k-points): 10 s on 16 vCPUs (AMD EPYC).", "r²SCAN single point with independent-particle optics, 2 runs (9 atoms, 150 k-points): 6 s (1 k-point for the optics, 22 empty bands) and 3.5 min (34 empty bands) on 4 vCPUs (AMD EPYC).", "Together these used 17 vCPU-minutes."]}}